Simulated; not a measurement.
{"series": "Crystals of Ni with 2 ligands bound by 2 Se", "what_changes": "the ligands, or the crystal's form", "about": "These values are gathered from the members' own records, and the series may have further members that aren't given here. A pair of members is compared in the methods that have both. The methods disagree on it if two put it in opposite orders, each by more than any stated margin, and it's otherwise too close to tell if one is within that margin. Signs are counted likewise. A percentage is null where the mean size is within the margin. Agreement between methods doesn't show that they're right.", "quantities": [{"quantity": "the static energy of sublimation, in kJ/mol", "methods_and_checks": ["Plane-wave PAW DFT in VASP 6.6.1, at 520 eV, without spin–orbit coupling. rev-vdW-DF2 relaxed the crystal, with its cell and in its starting symmetry unless a mode at Γ proved clearly unstable, and the free molecule. r²SCAN-D4, r²SCAN+rVV10 and, in all but the dearest crystals, PBE0-D4 are single points on those structures. The compound is taken to stay this crystal and to evaporate whole: melting, other crystal forms, the loss of a ligand and decomposition weren't calculated, so a value doesn't show that it can be sublimed. In a check against measurements, rev-vdW-DF2 met our marks for enthalpies and temperatures, but missed our mark for changes between like compounds. They're mostly halides, carbonyls, cyclopentadienyls and β-diketonates, with no amide or alkoxide. Some vibrations, single points and gases' shapes were redone after its first scores. On 69 measured crystals the enthalpy's mean error was 13% in rev-vdW-DF2, 13% in r²SCAN-D4, 19% in r²SCAN+rVV10 and 11% in PBE0-D4, with biases of +8%, +3%, +17% and +3%. Part of that is the measurements', as two of one compound differ by 13% on average, in the 39 that have several. In rev-vdW-DF2 the change between 92 like pairs was off by 14 kJ/mol (81% of its mean size), with the right sign in 40 of the 53 changes of 10 kJ/mol or more. On 29, the kelvins at which a measured pressure is reached were off by 8%, 12%, 8% and 12%, in that order of methods, and the pressures by a mean 1.0, 1.6, 1.0 and 1.7 powers of ten. For the 16 metal-organics, hypothetical packings included, log10 of the calculated pressure over the measured one averaged +1.2, +1.9, +0.1 and +2.4, and 9 M(acac)3's entropies of sublimation were 12 to 20% too high, which r²SCAN+rVV10's high enthalpies offset. Hypothetical packings were off by 24% in 25 enthalpies and 15% in 6 temperatures, in rev-vdW-DF2. The worst temperature, ZrBr4's, was off by -44%."], "members": [{"member": "Ni(C6H14PSe2)2 (C6H14PSe2 is CC(C)P(=[Se])([Se-])C(C)C) in P2_1/c, COD 7000799", "note": "Free Ni(C6H14PSe2)2 has 1 mode under 15 cm⁻¹ in size. Unless it's only a group's turning, such a mode swings too far in the harmonic model, and each may overstate the pressure two to four times.", "rev-vdW-DF2": 169.7, "r²SCAN-D4": 154.6, "r²SCAN+rVV10": 169.3, "PBE0-D4": 161.0}, {"member": "Ni(C12H28NP2Se2)2 (C12H28NP2Se2 is CC(C)P(=[Se])(N=P([Se-])(C(C)C)C(C)C)C(C)C) in P-1, COD 7004008", "rev-vdW-DF2": 220.1, "r²SCAN-D4": 193.6, "r²SCAN+rVV10": 220.0, "PBE0-D4": 190.6}], "agreement": {"margin": 2.0, "all methods": {"on_each_member's_sign": {"agree": 2, "disagree": 0}, "on_each_pair's_order": {"agree": 1, "disagree": 0}}, "r²SCAN-D4 against rev-vdW-DF2": {"on_each_member's_sign": {"agree": 2, "disagree": 0}, "on_each_pair's_order": {"agree": 1, "disagree": 0}, "mean_difference": -20.8, "mean_absolute_difference_as_percent_of_the_mean_size": 10.7, "mean_absolute_difference_in_changes_between_members_as_percent_of_their_mean_size": 22.6}, "r²SCAN+rVV10 against rev-vdW-DF2": {"on_each_member's_sign": {"agree": 2, "disagree": 0}, "on_each_pair's_order": {"agree": 1, "disagree": 0}, "mean_difference": -0.25, "mean_absolute_difference_as_percent_of_the_mean_size": 0.1, "mean_absolute_difference_in_changes_between_members_as_percent_of_their_mean_size": 0.6}, "PBE0-D4 against rev-vdW-DF2": {"on_each_member's_sign": {"agree": 2, "disagree": 0}, "on_each_pair's_order": {"agree": 1, "disagree": 0}, "mean_difference": -19.1, "mean_absolute_difference_as_percent_of_the_mean_size": 9.8, "mean_absolute_difference_in_changes_between_members_as_percent_of_their_mean_size": 41.3}}}]}